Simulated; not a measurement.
{"formula": "Rb3CeAc2Te6", "space_group": "C2/m", "property": "refractive index and optical absorption", "method": {"name": "r²SCAN+rVV10 by independent particles, moved to HSE06's gap, without excitons, local fields, phonons or spin–orbit coupling", "program": "dft", "known_error": "We have no test on magnets, and in our tests on 54 other crystals with direct gaps over 1.2 eV, it missed the refractive index measured below the gap by 3% on average."}, "notes": ["Spin–orbit coupling, which is left out, splits a partly filled f shell, and may change the gap and this spectrum markedly.", "The onsets share the error of HSE06's gap. We have no test on such magnets, and in our tests on 44 magnetic insulators of 3d metals HSE06 missed the measured gap by 0.7 eV on average.", "Coordinates of k are in the reciprocal axes of the conventional cell.", "The remaining notes are on the crystal's structure and ground state.", "r²SCAN leaves the 4f electron of trivalent Ce at the Fermi level, which can make an insulator a metal. A partly filled 4f shell has several states in r²SCAN, and a calculation can end in one that is up to 0.1 eV per atom above the lowest.", "r²SCAN+rVV10 can choose the wrong magnetic order, or give one to a crystal that really has none."], "caution": "Some of these results are doubtful; see the notes after them.", "values": {"refractive_index_at_long_wavelengths": 2.17, "electronic_permittivity": 4.7, "refractive_index_at_589_nm": 2.27, "refractive_index_at_589_nm_by_polarisation": {"perpendicular to the ab plane": 2.18, "along b": 2.31, "along a": 2.31}, "birefringence_at_long_wavelengths": 0.096, "birefringence_at_589_nm": 0.121, "abbe_number": null, "onset_of_direct_absorption_at_1_per_μm_eV": 3.73, "onset_above_band_gap_eV": 1.31, "onset_of_direct_absorption_at_10_per_μm_eV": 4.23, "direct_absorption_at_589_nm_per_μm": 0, "efficiency_of_an_ideal_solar_cell_0.5_μm_thick_by_direct_absorption_percent": 1.1}, "structure": {"cell": {"a": 8.296, "b": 14.369, "c": 8.875, "beta": 108.17}, "sites": [["Rb", "2a", 0, 0, 0], ["Rb", "4g", 0, 0.3311, 0], ["Ce", "2d", 0, 0.5, 0.5], ["Ac", "4h", 0, 0.1664, 0.5], ["Te", "4i", 0.2477, 0, 0.7143], ["Te", "8j", 0.2331, 0.338, 0.7136]], "relaxed_in": "r²SCAN+rVV10", "starting_structure": "a calculated one from the Alexandria database"}, "ground_state": {"method": "r²SCAN+rVV10", "program": "dft", "energy_above_hull_meV_per_atom": 3, "magnetic_order": "ferromagnetic", "kind_of_order_is_decided_in_this_method": false}, "notes_on_the_results": {"notes": ["Every transition is moved up by 1.65 eV, which makes the least direct gap 2.73 eV, as in HSE06. The band gap in HSE06 is 2.42 eV, and without a phonon or the flip of a spin nothing is absorbed between the two.", "The transition across r²SCAN+rVV10's least direct gap, at the zone-boundary point k = (0, 1, 0.5), is forbidden or nearly so: its Kane energy 2|p|²/m is under 0.01 eV. The first transition at that point whose mean Kane energy is 1 eV or more lies 1.90 eV higher.", "Direct absorption that is under 1 per μm, but can still matter in a thick piece, begins at the least direct gap of 2.73 eV.", "Some polarisation reaches 1 per μm at 3.70 eV, and at 3.79 eV all of them do, a spread of 0.09 eV. The first polarisation lies along b and the last perpendicular to the ab plane, 90° apart.", "Up to 10 eV, the mean ε₂, smoothed by 0.1 eV, has peaks of 6.9 at 4.8 eV and 9.0 at 7.0 eV.", "The mean index rises by 0.0801 from 656 to 486 nm, for an Abbe number of 15.8, which doesn't count, since the crystal absorbs at or near those wavelengths.", "Sunlight (AM1.5G) offers 7.2 mA/cm² above the band gap of 2.42 eV, of which a film 500 nm thick on a mirror, with no reflection at its front, absorbs 0.6 by direct transitions. With only the radiative loss of a perfect absorber with that gap, a film's efficiency would be 1.1%. That is as uncertain as the absorption near the edge.", "The shift exceeds the gap that it corrects, so the strength of the absorption near the edge is uncertain. Where that absorption is strong, the index is uncertain too, even at long wavelengths. In a magnet one shift for all transitions is crude, and those within an ion's own shell, which colour many such crystals, are missing. If p, d or f levels of Te form a band edge, spin–orbit coupling mixes them, which can brighten a weak or forbidden transition, though not one that parity forbids, and can shrink the spread between polarisations. r²SCAN+rVV10 misplaces the f levels of Ce, so the transitions from or to them are unreliable.", "The remaining notes are on the crystal's structure and ground state.", "The magnetic order is undecided, since the lowest states are too close to rank with confidence. The spins lie 8.3 Å or more apart and hardly couple, so they would be paramagnetic at all but the lowest temperatures.", "Beside the open 4f shell of trivalent Ce, the gap in r²SCAN+rVV10 usually opens at the 4f levels, and one of this size was typically a third of HSE06's in our tests."]}, "run_times": {"this_property": ["HSE06 single point with band energies, with its SCF unconverged, 2 runs (12 atoms, 12 k-points, bands at 6 k-points, spin-polarised): 53 to 93 s each on 32 vCPUs (Intel Xeon).", "PBEsol+U single point, 2 runs (12 atoms, 6 k-points, spin-polarised): 30 to 72 s each on 4 vCPUs (Intel Xeon).", "PBEsol+U search for the lowest filling of the orbitals (12 atoms, 6 k-points, spin-polarised, light settings): 1.9 min on 4 vCPUs (Intel Xeon).", "HSE06 single point with band energies (12 atoms, 12 k-points, bands at 6 k-points, spin-polarised): 4.9 min on 32 vCPUs (Intel Xeon).", "r²SCAN+rVV10 single point with independent-particle optics, 2 runs (12 atoms, 96 k-points, spin-polarised): 87 s (1 k-point for the optics, 58 empty bands) and 27 min (120 empty bands, k·p interpolation between the k-points) on 16 vCPUs (Intel Xeon).", "Together these used 12 vCPU-hours."]}}